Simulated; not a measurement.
{"formula": "Pb2FePaO8", "space_group": "Cmmm", "property": "refractive index and optical absorption", "method": {"name": "r²SCAN by independent particles, moved to HSE06's gap, without excitons, local fields, phonons or spin–orbit coupling", "program": "dft", "known_error": "We have no test on magnets, and in our tests on 54 other crystals with direct gaps over 1.2 eV, it missed the refractive index measured below the gap by 3% on average."}, "notes": ["Spin–orbit coupling, which is left out, may change the gap and this spectrum.", "The onsets share the error of HSE06's gap. In our tests on 44 magnetic insulators of 3d metals, HSE06 missed the measured gap, mostly an edge of absorption, by 0.7 eV on average, and was usually too wide.", "The remaining notes are on the crystal's structure and ground state.", "Few compounds of Pa have been made, so a missing competing phase is likelier than usual.", "r²SCAN can choose the wrong magnetic order, or give one to a crystal that really has none."], "caution": "Some of these results are doubtful; see the notes after them.", "structure": {"cell": {"a": 6.982, "b": 7.042, "c": 6.624}, "sites": [["Pb", "4k", 0, 0, 0.237], ["Fe", "2b", 0.5, 0, 0], ["Pa", "2c", 0.5, 0, 0.5], ["O", "4i", 0, 0.2109, 0], ["O", "4j", 0, 0.1898, 0.5], ["O", "8o", 0.3134, 0, 0.2385]], "relaxed_in": "r²SCAN", "starting_structure": "a calculated one from the Alexandria database"}, "values": {"refractive_index_at_long_wavelengths": 2.3, "electronic_permittivity": 5.27, "refractive_index_at_589_nm": 2.44, "refractive_index_at_589_nm_by_polarisation": {"along a": 2.32, "along b": 2.53, "along c": 2.47}, "birefringence_at_long_wavelengths": 0.147, "birefringence_at_589_nm": 0.207, "abbe_number": null, "onset_of_direct_absorption_at_1_per_μm_eV": 2.67, "onset_above_band_gap_eV": 0.52, "onset_of_direct_absorption_at_10_per_μm_eV": 3.1, "direct_absorption_at_589_nm_per_μm": 0, "efficiency_of_an_ideal_solar_cell_0.5_μm_thick_by_direct_absorption_percent": 7.5}, "ground_state": {"method": "r²SCAN", "program": "dft", "energy_above_hull_meV_per_atom": 81, "magnetic_order": "antiferromagnetic"}, "notes_on_the_results": {"notes": ["Every transition is moved up by 1.24 eV, which makes the least direct gap 2.47 eV, as in HSE06. The band gap in HSE06 is 2.15 eV, and without phonons nothing is absorbed between the two.", "The transition across r²SCAN's least direct gap is forbidden or nearly so: its Kane energy 2|p|²/m is under 0.01 eV. The first transition at that point whose mean Kane energy is 1 eV or more lies 1.61 eV higher.", "Some polarisation reaches 1 per μm at 2.65 eV, and at 3.03 eV all of them do, a spread of 0.39 eV. By axis, it is first reached at 2.94 eV along a, 2.65 eV along b and 2.97 eV along c.", "Up to 9 eV, the mean ε₂, smoothed by 0.1 eV, has peaks of 4.4 at 4.3 eV, 4.7 at 5.0 eV and 5.3 at 6.3 eV.", "The mean index rises by 0.1721 from 656 to 486 nm, for an Abbe number of 8.4, which doesn't count, since the crystal absorbs at or near those wavelengths.", "Sunlight (AM1.5G) offers 11.5 mA/cm² above the band gap of 2.15 eV, of which a film 500 nm thick on a mirror, with no reflection at its front, absorbs 4.5 by direct transitions. With only the radiative loss of a perfect absorber with that gap, a film's efficiency would be 7.5%. With so indirect a gap a real film also absorbs with a phonon's help, as silicon does, and could be far more efficient. That is as uncertain as the absorption near the edge.", "The shift exceeds the gap that it corrects, so the strength of the absorption near the edge is uncertain. Where that absorption is strong, the index is uncertain too, even at long wavelengths. In a magnet one shift for all transitions is crude, and those within an ion's own shell, which colour many such crystals, are missing. With Pb and Pa, spin–orbit coupling could lower the edge by anything from almost nothing to about 1.2 eV, and no value from this spectrum is corrected for that. If p, d or f levels of Pb and Pa form a band edge, spin–orbit coupling mixes them, which can brighten a weak or forbidden transition, though not one that parity forbids, and can shrink the spread between polarisations. r²SCAN misplaces the f levels of Pa, so the transitions from or to them are unreliable.", "The order of its spins splits polarisations that the given structure makes alike, so the spread of the onsets is unsure, and the birefringence may owe something to that order.", "The remaining notes are on the crystal's structure and ground state.", "Without a U, the gap in r²SCAN of a compound with moments on an open d shell can be several times too narrow."]}, "run_times": {"this_property": ["HSE06 single point with band energies (24 atoms, 30 k-points, bands at 4 k-points, spin-polarised): 3.7 min on 16 vCPUs (AMD EPYC).", "r²SCAN single point with independent-particle optics, 2 runs (24 atoms, 120 k-points, spin-polarised): 24 s (1 k-point for the optics, 65 empty bands) and 7.4 min (105 empty bands, k·p interpolation between the k-points) on 16 vCPUs (AMD EPYC).", "Together these used 3.1 vCPU-hours."]}}